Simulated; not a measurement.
{"formula": "C7H6ClFO3S", "space_group": "P2_1/c", "property": "Bader charges", "method": {"name": "r²SCAN+rVV10, with Bader's analysis of the density", "program": "our DFT code", "known_error": "In our tests on over 100 crystals, our DFT code's and VASP's mean charges of an element differed by 0.01 e in the median, and by about 0.3 e at most, in perchlorates, where our DFT code's match a calculation with all the electrons."}, "notes": ["Sites are numbered by element in the order of the structure's list, and are given only where an element's atoms differ by 0.05 e or more.", "A Bader charge is not an oxidation state: in a salt it's usually smaller, and in an alloy it also counts how the atoms share the space.", "Our own script averages the atoms' charges, and gives any maximum of the density on a bond between two like atoms of a non-metal or metalloid to those atoms.", "The remaining notes are on the crystal's structure and ground state.", "In a crystal of molecules, the gap in r²SCAN+rVV10 was typically 35 to 45% narrower than by G₀W₀ in our tests."], "values": {"mean_charges_e": {"C": 0.14, "H": 0.12, "O": -1.33, "S": 3.2, "Cl": -0.2, "F": -0.69}, "charges_of_unlike_sites_e": {"C1": -0.22, "C2": 0.02, "C3": 0.49, "C4": 0.03, "C5": 0.09, "C6": 0.48, "C7": 0.08, "O1": -1.38, "O2": -1.37, "O3": -1.24}, "mean_basin_volumes_Å3": {"C": 9.9, "H": 6.2, "O": 17.0, "S": 5.6, "Cl": 29.3, "F": 16.1}}, "structure": {"cell": {"a": 10.76, "b": 7.787, "c": 11.031, "beta": 114.14}, "sites": [["C", "4e", 0.0139, 0.2298, 0.0778], ["C", "4e", 0.2634, 0.5346, 0.8114], ["C", "4e", 0.2866, 0.1335, 0.3563], ["C", "4e", 0.2995, 0.6697, 0.9016], ["C", "4e", 0.3467, 0.169, 0.4922], ["C", "4e", 0.3588, 0.6301, 0.0355], ["C", "4e", 0.3837, 0.0359, 0.5837], ["H", "4e", 0.0009, 0.1058, 0.117], ["H", "4e", 0.0644, 0.2199, 0.0104], ["H", "4e", 0.0837, 0.7054, 0.9719], ["H", "4e", 0.219, 0.5601, 0.7057], ["H", "4e", 0.2827, 0.6983, 0.3679], ["H", "4e", 0.43, 0.0607, 0.6893], ["O", "4e", 0.0606, 0.146, 0.8126], ["O", "4e", 0.1364, 0.524, 0.1652], ["O", "4e", 0.2597, 0.2322, 0.7663], ["S", "4e", 0.112, 0.1386, 0.7115], ["Cl", "4e", 0.3789, 0.1217, 0.0463], ["F", "4e", 0.395, 0.7409, 0.625]], "relaxed_in": "r²SCAN+rVV10", "starting_structure": "a measured one from the Crystallography Open Database"}, "ground_state": {"method": "r²SCAN+rVV10", "program": "our DFT code", "energy_above_hull_meV_per_atom": 292, "magnetic_order": "none"}, "notes_on_the_results": {"notes": ["The remaining notes are on the crystal's structure and ground state.", "Its volume ends 7% smaller than in the measured structure from which it began. The calculation leaves out thermal and zero-point expansion."]}, "run_times": {"this_property": ["Our DFT code, r²SCAN+rVV10 single point with Bader charges (76 atoms, 48 k-points): 53 s on 16 vCPUs (Intel Xeon)."]}}